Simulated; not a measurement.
{"formula": "U2In3Sn3", "space_group": "Pmmm", "property": "electric field gradients and quadrupole couplings", "method": {"name": "r²SCAN", "program": "dft", "known_error": "In our tests on 74 crystals, none a known magnet or with a U, 83 quadrupole couplings lay typically 10% from the measured ones, but small ones can be far off, and in four salts with nearly degenerate d orbitals Fe's Mössbauer splittings were mostly 1.6 to 3 times too large."}, "notes": ["The gradients are for atoms at rest. Vzz is the tensor's principal value of largest size. A coupling is the size of eQVzz/h, for the isotope's tabulated quadrupole moment Q (Stone, IAEA, INDC(NDS)-0833, 2021). A site's number counts its element's sites in the structure's order.", "Spin–orbit coupling is left out, which can move the gradients at and beside U, In and Sn. In our tests it moved some heavy elements' by next to nothing, and Bi's in Bi₂Se₃ by over half.", "The gradients are those of the magnetic state, whose order, uneven filling of the orbitals or slight distortion can give a site a gradient or an asymmetry that the structure's symmetry forbids. Where it makes a site's atoms differ, the largest is given. An NQR line leaves out the hyperfine field of that order, which would split it.", "The remaining notes are on the crystal's structure and ground state.", "A partly filled 5f shell has several states in r²SCAN, and a calculation can end in one that is up to 0.1 eV per atom above the lowest, with another gap and another ranking of the magnetic orders. In our tests, r²SCAN's volumes for metals with moments on uranium ran from 4% too small to 7% too large.", "DFT can miss strong correlation in the 5f bands of uranium, so the real states at the Fermi level may be quite different.", "r²SCAN can give a metal moments that are too large, or that the real one lacks, and can choose the wrong order."], "caution": "Some of these results are doubtful; see the notes after them.", "values": {"sites": {"U": {"Vzz_1e21_V_per_m2": null}, "In1": {"Vzz_1e21_V_per_m2": 13.8, "asymmetry": 0.65, "Vzz_axis": "along a", "isotope": "115In", "quadrupole_coupling_size_MHz": 257, "highest_NQR_line_MHz": 41.3}, "In2": {"Vzz_1e21_V_per_m2": 11.9, "asymmetry": 0.17, "Vzz_axis": "along c", "isotope": "115In", "quadrupole_coupling_size_MHz": 221, "highest_NQR_line_MHz": 36.8}, "Sn1": {"Vzz_1e21_V_per_m2": 21.6, "asymmetry": 0.09}, "Sn2": {"Vzz_1e21_V_per_m2": 23.0, "asymmetry": 0.3}, "Sn3": {"Vzz_1e21_V_per_m2": 20.4, "asymmetry": 0.35}}}, "structure": {"cell": {"a": 4.655, "b": 4.758, "c": 9.122}, "sites": [["U", "2q", 0, 0, 0.2533], ["In", "1e", 0, 0.5, 0], ["In", "2t", 0.5, 0.5, 0.2462], ["Sn", "1b", 0.5, 0, 0], ["Sn", "1d", 0.5, 0, 0.5], ["Sn", "1g", 0, 0.5, 0.5]], "relaxed_in": "r²SCAN", "starting_structure": "a calculated one from the Materials Project"}, "ground_state": {"method": "r²SCAN", "program": "dft", "energy_above_hull_meV_per_atom": 0, "magnetic_order": "antiferromagnetic"}, "notes_on_the_results": {"notes": ["In 10²¹ V/m², Vzz comes out as −5.27 (asymmetry 0.68) at U. That isn't given as a value, since the f shell may be partly filled, and this calculation can't be relied on for which of its orbitals are filled.", "By Löwdin's projections, In1's p orbital along the axis of Vzz holds 0.54 electrons, and the two across it 0.69 each on average; In2's p orbital along the axis of Vzz holds 0.55 electrons, and the two across it 0.68 each on average. These counts move charge from anions to cations, so they compare only between sites with like neighbours, and to about 0.03 electron. In our tests an imbalance of under 0.2 electron followed the gradient poorly.", "At Sn1, Sn2 and Sn3, a coarser mesh of k-points may change the gradient by up to a quarter, or by 0.04 × 10²¹ V/m² where it is small.", "The remaining notes are on the crystal's structure and ground state.", "The ground state's moments on uranium are the spins alone, without the orbital moments that spin–orbit coupling brings. The real moments on uranium, and their order, may be quite different, and in many such metals they vanish."]}, "run_times": {"this_property": ["r²SCAN single point with electric field gradients, 2 runs (8 atoms, spin-polarised): 3.2 min (900 k-points) and 7.8 min (2,002 k-points) on 16 vCPUs (Intel Xeon).", "r²SCAN single point (8 atoms, 448 k-points, spin-polarised): 5.8 min on 16 vCPUs (Intel Xeon).", "Together these used 4.5 vCPU-hours."]}}